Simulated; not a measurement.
{"formula": "Ba3Sc4O9", "space_group": "R-3m", "property": "elastic stiffness", "method": {"name": "r²SCAN, from the stresses under strains of about 1% with the atoms relaxed, at 0 K", "program": "dft", "known_error": "In our tests of r²SCAN on semiconductors and insulators without moments, the bulk modulus was typically 6% from the measured one (167 crystals), and the shear modulus 4%, mostly too high (57)."}, "notes": ["The constants are the independent ones, in Voigt's notation, with x along a and y in the plane of a and b.", "The first three moduli are a polycrystal's, as Hill's means of Reuss's and Voigt's bounds, and they give the sound speeds and the Debye temperature. The hydrostatic bulk modulus is a single crystal's, in the limit of zero pressure. The minimum conductivity is Cahill's estimate of what vibrations alone would carry in the same solid fully disordered, at high temperature, and isn't the crystal's.", "An elastically stable crystal can still have unstable vibrations.", "The remaining notes are on the crystal's structure and ground state.", "The gap in r²SCAN is typically 20 to 30% too narrow, by our tests."], "structure": {"cell": {"a": 5.789, "c": 23.818}, "sites": [["Ba", "3a", 0, 0, 0], ["Ba", "6c", 0, 0, 0.4211], ["Sc", "6c", 0, 0, 0.1578], ["Sc", "6c", 0, 0, 0.2821], ["O", "9e", 0.5, 0, 0], ["O", "18h", 0.1614, 0.8386, 0.7769]], "relaxed_in": "r²SCAN", "starting_structure": "a calculated one, made by putting other elements into a structure from the Materials Project or the Crystallography Open Database and relaxing it with the learned potential PET-OMat"}, "values": {"bulk_modulus_GPa": 131, "shear_modulus_GPa": 67.8, "young_modulus_GPa": 174, "poisson_ratio": 0.28, "elastically_stable": true, "elastic_constants_GPa": {"C11": 249, "C12": 81.9, "C13": 59.1, "C33": 282, "C44": 44.1, "C14": -8.3}, "density_g_per_cm3": 5.3, "hydrostatic_bulk_modulus_GPa": 131, "bulk_modulus_bounds_GPa": [131, 131], "shear_modulus_bounds_GPa": [62.7, 73.0], "universal_anisotropy_index": 0.82, "bulk_over_shear_modulus": 1.93, "young_moduli_along_x_y_z_GPa": [213, 213, 261], "linear_compressibilities_along_x_y_z_per_TPa": [2.58, 2.58, 2.46], "longitudinal_sound_speed_km_per_s": 6.46, "transverse_sound_speed_km_per_s": 3.58, "mean_sound_speed_km_per_s": 3.98, "debye_temperature_K": 488, "minimum_lattice_thermal_conductivity_W_per_m_K": 1.3}, "ground_state": {"method": "r²SCAN", "program": "dft", "energy_above_hull_meV_per_atom": 0, "magnetic_order": "none"}, "run_times": {"this_property": ["r²SCAN relaxation in a fixed cell for the elastic constants, 5 runs (16 atoms, 108 k-points): from 26 s (6 steps) to 50 s (7 steps) on 16 vCPUs, summing to 3.2 min."]}}